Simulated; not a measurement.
{"formula": "BaMgCdAs2", "space_group": "P3m1", "property": "spin–orbit splittings at the band edges", "method": {"name": "r²SCAN with spin–orbit coupling", "program": "dft", "known_error": "In our tests on 11 semiconductors with no atom heavier than tellurium, r²SCAN's split-off energies were typically 5% under the measured ones (in Carrier and Wei, arXiv:cond-mat/0403409), while its gaps are usually too narrow, and its spin splittings have had only one test against measurement (Sakano et al., arXiv:1205.3005)."}, "notes": ["The bands, and so the gap, were made self-consistent with spin–orbit coupling, with no atom moved."], "caution": "The crystal's structure or ground state is in some doubt; see the notes after the results.", "values": {"r²SCAN_gap_without_the_coupling_eV": 1.07, "r²SCAN_gap_with_the_coupling_eV": 0.98, "valence_top_at": "Γ", "conduction_bottom_at": "Γ", "valence_split_off_energy_eV": 0.28, "valence_spin_splitting_meV": 0, "valence_spin_splitting_coefficient_α_eV_Å": "under 0.05", "conduction_spin_splitting_meV": 0, "conduction_spin_splitting_coefficient_α_eV_Å": 0.12}, "structure": {"cell": {"a": 4.493, "c": 7.704}, "sites": [["Ba", "1a", 0, 0, 0], ["Mg", "1b", "1/3", "2/3", 0.3801], ["Cd", "1c", "2/3", "1/3", 0.6287], ["As", "1b", "1/3", "2/3", 0.7352], ["As", "1c", "2/3", "1/3", 0.2713]], "relaxed_in": "r²SCAN+rVV10", "starting_structure": "a calculated one from the Open Quantum Materials Database"}, "ground_state": {"method": "r²SCAN+rVV10", "program": "dft", "energy_above_hull_meV_per_atom": 0, "magnetic_order": "none"}, "notes_on_the_results": {"notes": ["Without the coupling, the valence edge at Γ has three levels within 125 meV. With it, the second pair of levels there lies 66 meV lower than the first, and the third 337 meV lower. That fits one threefold level which the crystal field has split, with a split-off energy of 283 meV, though the levels' orbitals weren't examined.", "Without the coupling, the conduction edge isn't a threefold level that lies clear of the other bands, so it gets no split-off energy.", "Spins at the valence edge: the band's two branches lie within 1 meV of each other. Near Γ they have no splitting that is linear in k, or one with a coefficient under 0.05 eV Å. The fit gives about 0.032, which is too small to be resolved here.", "Spins at the conduction edge: the band's two branches lie within 1 meV of each other. Near Γ they part by 2αk, with a linear coefficient α of 0.12 eV Å across [0 0 1] and next to nothing along it. The spins circle round the point at right angles to k, in Rashba's pattern. Their component along any one axis makes up at most 50% of their squared length, with each direction of k weighted by its splitting squared. Rashba's pattern makes up 100% of the spins' squared length, with the same weights.", "The remaining notes are on the crystal's structure and ground state.", "At its size, the gap in r²SCAN+rVV10 is typically 20 to 40% too narrow, by our tests, and can be under half the real one."]}, "run_times": {"this_property": ["r²SCAN single point, 2 runs (5 atoms): 9 s (75 k-points) and 9 s (375 k-points) on 4 vCPUs.", "r²SCAN single point with band energies, 2 runs (5 atoms, 75 k-points): 5 s (bands at 7 k-points) and 20 s (bands at 68 k-points) on 4 vCPUs.", "r²SCAN+SOC single point with band energies (5 atoms, 75 k-points, with a search for the band edges over many further k-points): 10 s on 16 vCPUs (AMD EPYC).", "Together these used 5.5 vCPU-minutes."]}}